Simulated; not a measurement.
{"formula": "Mg9V10O24", "space_group": "P-1", "property": "band gap", "method": {"name": "HSE06, without phonons or spin–orbit coupling", "program": "dft", "known_error": "In our tests on seven magnetic oxides of Ti or V, HSE06's gap was 0.9 to 2.2 eV wider than the measured one."}, "notes": ["The least direct gap is taken within one spin.", "HSE06 can hold up moments and open a false gap in a compound that is really a metal, as many with one d electron or a mixed valence are.", "Coordinates of k are in the reciprocal axes of the conventional cell.", "The remaining notes are on the crystal's structure and ground state.", "r²SCAN+U can choose the wrong magnetic order, or give one to a crystal that really has none.", "With a U, an order of the d orbitals can distort a crystal far more than it really does."], "caution": "The crystal's structure or ground state is in some doubt; see the notes after the results.", "values": {"band_gap_eV": 2.22, "gap_type": "indirect", "valence_top_at": "zone-boundary point k = (0, 0.5, 0.5)", "conduction_bottom_at": "Γ", "least_direct_gap_eV": 2.28, "least_direct_gap_at": "zone-boundary point k = (0, 0.5, 0.5)", "sizes_of_the_largest_moments_within_atomic_spheres_μB": {"V": 1.56}}, "structure": {"cell": {"a": 5.892, "b": 5.907, "c": 15.024, "alpha": 89.11, "beta": 89.5, "gamma": 60.28}, "sites": [["Mg", "1a", 0, 0, 0], ["Mg", "1c", 0, 0.5, 0], ["Mg", "1d", 0.5, 0, 0], ["Mg", "2i", 0.1678, 0.6664, 0.5418], ["Mg", "2i", 0.1722, 0.6604, 0.7995], ["Mg", "2i", 0.4927, 0.0019, 0.8464], ["V", "1e", 0.5, 0.5, 0], ["V", "1f", 0.5, 0, 0.5], ["V", "2i", 0.1607, 0.6729, 0.1647], ["V", "2i", 0.1672, 0.1667, 0.6627], ["V", "2i", 0.3234, 0.835, 0.3376], ["V", "2i", 0.3262, 0.3466, 0.3373], ["O", "2i", 0.0019, 0.4702, 0.7473], ["O", "2i", 0.0085, 0.9808, 0.2569], ["O", "2i", 0.1604, 0.1708, 0.9158], ["O", "2i", 0.1714, 0.6626, 0.4107], ["O", "2i", 0.1777, 0.6641, 0.9301], ["O", "2i", 0.1929, 0.1593, 0.4179], ["O", "2i", 0.3342, 0.8313, 0.0842], ["O", "2i", 0.3382, 0.3307, 0.0798], ["O", "2i", 0.3394, 0.8537, 0.5844], ["O", "2i", 0.3498, 0.3097, 0.5879], ["O", "2i", 0.4641, 0.5144, 0.252], ["O", "2i", 0.4829, 0.0134, 0.2747]], "relaxed_in": "r²SCAN+U (U = 1 eV on V)", "starting_structure": "a calculated one from the Materials Project"}, "ground_state": {"method": "r²SCAN+U", "program": "dft", "energy_above_hull_meV_per_atom": 87, "band_gap_eV": 0.72, "magnetic_order": "ferrimagnetic"}, "notes_on_the_results": {"notes": ["Both edges belong to the spin of the positive moments.", "The remaining notes are on the crystal's structure and ground state.", "The crystal's relaxation began in space group C2/m with 43 atoms in the primitive cell, and didn't keep that symmetry.", "Against the structure on which the magnetic orders were first compared, the lowest one's relaxation strains the crystal by up to 1.2% and shifts atoms by up to 0.08 Å."]}, "run_times": {"this_property": ["HSE06 single point with band energies (43 atoms, 24 k-points, bands at 5 k-points, spin-polarised): 3.7 min on 32 vCPUs (AMD EPYC)."]}}